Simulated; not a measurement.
{"material": "amorphous Si₅Se₉₅", "family": "infrared chalcogenide glasses", "design": {"base": "Se", "second": "Si", "second_percent": 5, "third": null, "third_percent": 0, "fourth": null, "fourth_percent": 0}, "nominal_atomic_percent": {"Se": 95.0, "Si": 5.0}, "method": "One cell of this glass, which learned potentials quenched from the melt and DFT then relaxed. One cell's values scatter about the glass's. The melts were cooled under a load, which was chosen to bring six trial glasses near their measured densities. So fast a quench leaves more disorder than a real glass has, and the composition may really crystallise or unmix. VASP then calculated the cells in r²SCAN+rVV10 at one k-point, without spin. A cell counts as relaxed if no force is over 0.15 eV/Å. A learned potential proposes how the ions follow a strain or a field, and directions in which it slides are pinned. That can leave one cell's modulus a fifth too high. The moduli are Voigt's averages, an upper bound. Neighbours are counted within 0.4 Å of the sum of their covalent radii but not across four-membered rings, and their means are over the atoms. The mean bond length averages each kind of bond's median. The formation energy is from the elements' crystals and molecules, whose runs had their own cutoff and k-meshes, with no correction. The electrons' responses are plain r²SCAN's. The spectrum is of independent electrons on a finer mesh, with the empty bands raised by HSE06's shift. Tauc's line is fitted where α is 100,000 to 400,000 per cm. The index is at 1550 nm, from that spectrum alone. The index leaves out the defects' absorption, below the Tauc gap or under 0.25 eV in r²SCAN. A nearly gapless cell's index can be a fifth from the others'.", "check_against_measurements": {"summary": "Against measurements on chalcogenide films and glasses, this method's mean error, and its root-mean-square error in a change, were: density 3% low and 4% (32 cases, and 1 with no value); Young's modulus 14% low and 20% (32 cases); index 7% high and 11% (18 cases); dielectric constant κ 4% high and 24% (8 cases, and 2 with no value); Tauc gap 22% low and 29% (27 cases). Over amorphous materials of all sorts, they were 1% high and 2% for 50 bond lengths, and 1% high and 13% for 53 coordination numbers. Between like materials the Tauc gap did no better than predicting no change. There were too few cases to judge dielectric constant κ. No formation energy or thermal conductivity was compared.", "properties": {"density": {"bar": "met", "least_change_taken_as_resolved": "10%"}, "Young's modulus": {"bar": "missed, with an error in a change of 20%, against a bar of 13% and 44% for predicting no change", "least_change_taken_as_resolved": "22%"}, "refractive index": {"bar": "missed, with an error in a change of 11%, against a bar of 3.5% and 22% for predicting no change", "least_change_taken_as_resolved": "13%"}, "mean bond length": {"bar": "missed, with an error in a change of 2.7% among films, against a bar of 2% and 22% for predicting no change", "least_change_taken_as_resolved": "4%"}, "mean coordination number": {"bar": "missed, with an error in a change of 13% (15% among films), against a bar of 10% and 69% for predicting no change", "least_change_taken_as_resolved": "17%"}}, "failed": {"Tauc gap, between like materials": "an error in a change of 29%, against a bar of 9% and 24% for predicting no change"}}, "atoms_in_the_cell": {"Se": 95, "Si": 5}, "density_g_per_cm3": 4.108, "youngs_modulus_gpa": 10.92, "mean_coordination": 2.1, "mean_bond_length_angstrom": 2.346, "formation_energy_ev_per_atom": 0.016, "static_dielectric_constant": 7.385, "refractive_index": 2.539, "tauc_gap_ev": 1.413, "bulk_modulus_gpa": 8.882, "shear_modulus_gpa": 4.216, "electronic_dielectric_constant": 6.407, "hse06_gap_between_levels_at_gamma_ev": 1.846, "failures": [], "structure_from_the_learned_potential": {"cubic_cell_side_angstrom": 14.563, "positions_angstrom": {"Se": [[6.45, 2.331, 9.761], [9.891, 13.984, 4.791], [10.587, 1.907, 12.071], [14.088, 0.861, 10.511], [11.783, 6.707, 14.224], [12.835, 9.32, 5.738], [10.802, 5.689, 7.844], [3.408, 3.577, 2.489], [0.018, 12.677, 2.051], [2.328, 8.779, 13.521], [11.992, 1.71, 2.011], [4.838, 4.815, 3.941], [4.388, 11.982, 11.83], [3.53, 12.358, 8.156], [8.703, 3.327, 6.054], [1.486, 11.315, 8.514], [9.338, 5.554, 11.605], [11.2, 7.832, 8.672], [2.745, 8.891, 6.706], [5.19, 13.933, 10.837], [9.842, 9.098, 12.019], [7.059, 4.209, 1.081], [5.12, 8.857, 2.542], [8.005, 10.641, 12.34], [13.099, 10.23, 14.42], [7.898, 11.125, 3.261], [9.571, 7.215, 4.627], [9.154, 13.804, 6.984], [3.546, 12.523, 0.971], [0.923, 11.325, 3.724], [8.138, 0.386, 14.356], [3.707, 4.529, 11.38], [11.767, 5.412, 3.015], [4.504, 7.311, 6.39], [14.091, 3.938, 0.025], [2.242, 14.444, 5.051], [5.824, 7.699, 0.594], [3.908, 0.233, 1.478], [10.418, 8.644, 14.292], [5.237, 11.918, 14.037], [14.196, 9.088, 10.263], [0.56, 5.444, 1.492], [3.203, 0.66, 10.347], [8.484, 11.54, 1.033], [12.638, 13.757, 13.551], [12.021, 3.117, 3.835], [11.557, 13.302, 9.71], [4.845, 11.108, 6.634], [7.983, 10.943, 10.044], [1.083, 6.826, 12.848], [14.554, 13.842, 12.147], [4.245, 1.112, 4.804], [0.696, 5.607, 9.391], [7.792, 2.141, 4.255], [2.77, 4.997, 0.781], [11.816, 11.688, 12.939], [12.599, 5.104, 6.422], [5.675, 0.816, 6.666], [5.284, 4.244, 13.151], [14.486, 12.704, 7.279], [2.968, 8.031, 2.976], [9.409, 10.247, 6.57], [6.399, 9.335, 9.342], [14.156, 1.855, 1.056], [12.49, 11.867, 8.097], [7.157, 5.973, 10.895], [13.487, 1.383, 6.447], [3.154, 8.485, 10.057], [10.059, 3.547, 10.509], [10.529, 0.469, 8.442], [7.788, 6.536, 1.013], [14.171, 4.477, 11.248], [4.209, 8.358, 12.216], [13.798, 3.396, 7.563], [0.956, 2.574, 11.36], [0.525, 11.405, 0.114], [0.461, 1.369, 4.636], [7.975, 8.516, 5.752], [7.379, 7.254, 8.901], [8.879, 0.263, 12.153], [1.297, 5.787, 5.114], [10.24, 8.918, 3.111], [12.359, 7.648, 10.718], [14.173, 9.374, 3.794], [5.293, 1.912, 13.174], [9.614, 13.624, 1.035], [10.642, 5.134, 0.947], [8.678, 3.029, 2.263], [3.541, 3.595, 8.044], [0.987, 7.293, 6.956], [11.6, 12.385, 4.233], [6.398, 12.88, 3.858], [6.878, 4.598, 6.801], [3.217, 1.243, 14.058], [4.432, 11.746, 4.359]], "Si": [[10.949, 10.284, 4.846], [1.179, 7.461, 10.643], [3.431, 6.468, 4.573], [4.218, 2.715, 10.074], [5.649, 2.859, 7.685]]}}, "structure_relaxed_by_dft": {"cubic_cell_side_angstrom": 14.564, "positions_angstrom": {"Se": [[6.272, 2.268, 9.719], [9.896, 13.944, 4.736], [10.332, 1.85, 12.283], [13.888, 0.954, 10.617], [11.879, 6.403, 13.966], [12.775, 9.227, 5.681], [11.074, 5.469, 8.122], [3.519, 3.715, 2.237], [14.537, 12.795, 2.219], [2.394, 8.933, 13.394], [12.066, 1.735, 1.905], [4.89, 4.938, 3.744], [3.641, 12.108, 12.129], [4.366, 12.171, 8.206], [8.502, 3.454, 6.113], [2.261, 11.626, 9.054], [9.096, 5.493, 11.801], [11.28, 7.768, 8.439], [2.455, 8.659, 6.722], [4.803, 13.85, 11.028], [9.776, 8.992, 12.117], [7.273, 4.183, 0.948], [5.156, 8.89, 2.544], [7.476, 9.539, 12.674], [13.51, 10.285, 14.308], [7.868, 11.107, 3.26], [9.58, 7.142, 4.642], [9.276, 13.796, 6.974], [3.589, 12.755, 1.26], [0.855, 11.362, 3.844], [7.833, 0.371, 14.546], [3.584, 4.557, 11.354], [11.925, 5.431, 2.923], [4.278, 7.146, 6.492], [14.156, 3.94, 14.491], [2.37, 14.444, 4.912], [5.731, 7.662, 0.604], [4.177, 0.465, 1.47], [10.911, 8.569, 14.099], [4.898, 11.848, 14.102], [14.437, 9.299, 9.771], [0.549, 5.471, 1.437], [2.965, 0.671, 10.393], [8.376, 11.53, 1.004], [12.548, 13.786, 13.717], [12.115, 3.131, 3.748], [11.966, 12.945, 9.322], [4.894, 10.731, 6.41], [7.445, 10.82, 10.743], [0.917, 7.15, 12.787], [14.462, 14.017, 12.293], [4.309, 1.184, 4.616], [0.441, 5.676, 9.456], [7.746, 2.199, 4.282], [2.757, 5.204, 0.633], [11.833, 11.694, 13.138], [12.68, 4.871, 6.492], [5.646, 0.873, 6.554], [5.212, 4.281, 13.059], [0.933, 13.331, 7.965], [2.973, 8.184, 3.059], [9.331, 10.237, 6.533], [6.371, 9.285, 9.259], [14.233, 1.856, 0.967], [13.472, 12.264, 7.621], [7.01, 5.906, 10.834], [13.671, 1.243, 6.389], [3.288, 8.319, 10.026], [9.919, 3.52, 10.737], [10.864, 0.238, 8.397], [7.745, 6.549, 0.948], [13.936, 4.624, 11.327], [4.238, 8.115, 12.214], [14.071, 3.248, 7.528], [0.748, 2.705, 11.377], [0.667, 11.733, 0.201], [0.536, 1.285, 4.499], [7.974, 8.428, 5.745], [7.588, 7.34, 8.997], [8.558, 0.277, 12.325], [1.186, 5.792, 4.761], [10.202, 8.819, 3.074], [12.409, 8.278, 10.432], [14.099, 9.413, 3.739], [5.247, 1.929, 13.001], [9.433, 13.643, 1.109], [10.637, 5.177, 0.97], [8.787, 3.152, 2.398], [3.308, 3.444, 8.036], [0.755, 7.038, 6.776], [11.568, 12.33, 4.225], [6.473, 12.869, 3.965], [6.605, 4.664, 6.796], [3.242, 1.289, 14.042], [4.422, 11.769, 4.339]], "Si": [[10.88, 10.208, 4.812], [1.165, 7.571, 10.544], [3.388, 6.465, 4.498], [4.061, 2.686, 10.097], [5.461, 2.859, 7.649]]}}, "run_times": ["melt and quench on a learned NEP in LAMMPS, and an anneal on PET-MAD-S 1.6, 6 runs (100 atoms): 968 to 1,345 s each on 4 vCPUs (AMD EPYC, Intel Xeon).", "r²SCAN+rVV10 relaxation in VASP, 6 runs (100 atoms): 877 to 1,584 s each on 16 vCPUs (AMD EPYC).", "r²SCAN response to a field in VASP, 4 runs (100 atoms): 1,037 to 2,839 s each on 16 vCPUs (AMD EPYC, Intel Xeon).", "r²SCAN+rVV10 force constants in VASP, 4 runs (100 atoms): 476 to 818 s each on 16 vCPUs (AMD EPYC).", "r²SCAN+rVV10 elastic constants in VASP, 6 runs (100 atoms): 676 to 1,878 s each on 16 vCPUs (AMD EPYC, Intel Xeon).", "HSE06 levels in VASP, 4 runs (100 atoms): 166 to 210 s each on 16 vCPUs (AMD EPYC, Intel Xeon).", "r²SCAN optical spectrum in VASP, 4 runs (100 atoms): 440 to 597 s each on 16 vCPUs (AMD EPYC, Intel Xeon)."]}